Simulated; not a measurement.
{"formula": "Ni2MnGe", "space_group": "Cmcm", "property": "relaxed structure and formation energy", "method": {"name": "r²SCAN", "program": "dft", "known_error": "On magnetic metals in our tests, it missed measured formation enthalpies by 0.08 eV per atom and volumes by 2% on average. Its competing phases and elements may have used any of our builds. Put on one zero, their energies agreed within 0.13 meV per atom in nine of ten, but about one magnetic run in fifty ended in another state."}, "notes": ["A learned potential took the relaxation's first steps, and DFT finished it. No distortion of lower symmetry was looked for, except any that an order of spins or orbitals brings, so the crystal may be unstable against one.", "The hull is built from a list of measured and predicted phases of these elements, in the same method. Most of those were relaxed by a learned potential and then loosely by DFT, which in a few left the potential's cell as it was.", "In our tests the cohesive energies of 22 transition metals missed by 0.4 eV per atom on average, and a compound carries its elements' errors in proportion.", "The states at the Fermi level are averaged over about 0.1 eV.", "r²SCAN can give a metal moments that are too large, or that the real one lacks, and can choose the wrong order."], "values": {"formation_energy_eV_per_atom": -0.266, "energy_above_hull_meV_per_atom": 45, "cohesive_energy_eV_per_atom": 4.37, "band_gap_eV": 0.0, "states_at_fermi_level_per_eV_per_atom": 0.3, "unenhanced_sommerfeld_coefficient_mJ_per_K2_per_mol_of_atoms": 0.71, "density_g_per_cm3": 8.05, "volume_Å3_per_atom": 12.63, "magnetic_order": "ferromagnetic", "kind_of_order_is_decided_in_this_method": true, "net_moment_μB_per_formula_unit": 4.32, "dimensions_of_bonding": 3, "is_polar": false, "nearest_neighbours_Å": {"Ni–Ge": 2.34, "Ni–Mn": 2.58}, "neighbours": {"Ni": "3 Ge (1 at 2.34 and 2 at 2.36 Å), 4 Ni (1 at 2.57, 1 at 2.74 and 2 at 2.90 Å) and 4 Mn (2 at 2.58 and 2 at 2.69 Å)", "Mn": "8 Ni (4 at 2.58 and 4 at 2.69 Å), 3 Ge (2 at 2.67 and 1 at 2.70 Å) and 2 Mn at 3.09 Å", "Ge": "6 Ni (2 at 2.34 and 4 at 2.36 Å) and 3 Mn (2 at 2.67 and 1 at 2.70 Å)"}, "shortest_distances_of_other_pairs_Å": {"Ge–Ge": 3.09}, "lowest_mixture_of_other_formulas": [{"formula": "Mn6Ni16Ge7", "space_group": "Fm-3m", "share_of_atoms": 0.659, "formation_energy_eV_per_atom": -0.304, "structure_is_from": "the Materials Project"}, {"formula": "MnNiGe", "space_group": "P-62m", "share_of_atoms": 0.204, "formation_energy_eV_per_atom": -0.334, "structure_is_from": "our own calculations"}, {"formula": "Mn2Ni3Ge", "space_group": "P6_3/mmc", "share_of_atoms": 0.136, "formation_energy_eV_per_atom": -0.312, "structure_is_from": "our own calculations"}], "energy_above_that_mixture_meV_per_atom": 45}, "structure": {"cell": {"a": 3.092, "b": 9.739, "c": 6.711}, "sites": [["Ni", "8f", 0, 0.1279, 0.046], ["Mn", "4c", 0, 0.4683, 0.25], ["Ge", "4c", 0, 0.7454, 0.25]], "relaxed_in": "r²SCAN", "before_relaxation": {"source": "a calculated one from the Alexandria database", "space_group": "Cmcm", "cell": {"a": 3.107, "b": 9.765, "c": 6.777}, "sites": [["Ni", "8f", 0, 0.1263, 0.0465], ["Mn", "4c", 0, 0.4676, 0.25], ["Ge", "4c", 0, 0.7465, 0.25]]}}, "notes_on_the_results": {"notes": ["The formation energy is relative to ferromagnetic fcc Ni, antiferromagnetic δ-Mn (lower in r²SCAN than its usual form) and diamond Ge.", "Another structure of this formula, one from the Materials Project in space group Fm-3m, lies 20 meV per atom below the crystal. That structure has a formation energy of −0.287 eV per atom and 12.0 Å³ per atom, and is listed with 4 atoms in its primitive cell. On its own mesh of k-points, that structure's gap is zero in r²SCAN. The Materials Project or the COD lists a sample in that space group."]}, "run_times": {"relaxation_and_ground_state": ["The learned potential PET-OMat, first guess at the structure, which DFT may not use (8 atoms): 7 s on 4 vCPUs (AMD EPYC).", "r²SCAN single point, 6 runs (8 atoms, spin-polarised): from 17 s (96 k-points) to 34 s (324 k-points, light settings) on 4 vCPUs (Intel Xeon), summing to 2.4 min.", "r²SCAN single point, 14 runs (spin-polarised): from 11 s (16 atoms, 162 k-points, light settings) to 69 s (32 atoms, 96 k-points, light settings) on 16 vCPUs (Intel Xeon), summing to 7.3 min.", "r²SCAN relaxation, 4 runs (spin-polarised): from 11 s (8 atoms, 864 k-points, 5 steps) to 2.5 min (32 atoms, 240 k-points, 5 steps) on 16 vCPUs, summing to 3.4 min.", "r²SCAN single point with band energies (8 atoms, 960 k-points, bands at 360 k-points, spin-polarised): 43 s on 16 vCPUs (Intel Xeon).", "Together these used 3.2 vCPU-hours."]}}